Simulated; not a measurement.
{"formula": "LaVO4", "space_group": "P2_1/c", "property": "relaxed structure and ground state", "method": {"name": "SCAN", "program": "VASP 6.6.1", "in_general": "The crystal is relaxed with density functional theory in VASP, a plane-wave PAW code, using SCAN, a meta-GGA functional, with spin. DFT starts from a learned potential's guess (PET-MAD or PET-OMat) where that lies near the starting structure, and from the starting structure too where the guess goes far. A few collinear magnetic orders are tried wherever a moment survives, and the relaxation keeps the starting symmetry unless such an order lowers it. All this is at 0 K, for perfectly ordered crystals, without zero-point energy, spin–orbit coupling, a Hubbard U or long-range dispersion forces. VASP gives the energies, forces and stresses, and our own optimiser moves the atoms and the cell, with the stress corrected for the finite cutoff."}, "structure": {"cell": {"a": 6.709, "b": 7.272, "c": 8.374, "beta": 125.7}, "sites": [["La", "4e", 0.1754, 0.1566, 0.2781], ["V", "4e", 0.3138, 0.6651, 0.199], ["O", "4e", 0.111, 0.6561, 0.614], ["O", "4e", 0.1817, 0.0015, 0.7546], ["O", "4e", 0.3422, 0.6056, 0.0178], ["O", "4e", 0.3905, 0.2207, 0.1183]], "relaxed_in": "SCAN", "starting_structure": "a measured one from the Crystallography Open Database", "before_relaxation": {"space_group": "P2_1/c", "cell": {"a": 6.725, "b": 7.283, "c": 8.399, "beta": 125.8}, "sites": [["La", "4e", 0.1726, 0.1572, 0.2762], ["V", "4e", 0.3143, 0.6648, 0.1992], ["O", "4e", 0.1102, 0.6564, 0.6143], ["O", "4e", 0.1829, 0.0021, 0.7554], ["O", "4e", 0.3413, 0.605, 0.0171], ["O", "4e", 0.3902, 0.2205, 0.1179]]}}, "values": {"volume_Å3_per_atom": 13.82, "density_g_per_cm3": 5.08, "formation_energy_eV_per_atom": -3.318, "band_gap_eV": 3.96, "least_direct_gap_eV": 4.05, "magnetic_order": "none"}, "measured": ["Measured at an unlisted temperature: a = 6.725 Å, b = 7.283 Å, c = 8.399 Å and β = 125.80° (Journal of Applied Crystallography, 2010; COD 2300278). The relaxed volume is 0.6% smaller. In the measured cell, the relaxed fractional coordinates put every atom within 0.02 Å of its measured place."], "notes_on_the_results": {"notes": ["Relaxed LaVO₄: space group P2_1/c, 24 atoms in the primitive cell, 13.82 Å³ per atom, 5.08 g/cm³", "Neighbours: La has 9 O at 2.49 to 2.90 Å [1 more O at 3.34 Å]. V has 4 O at 1.69 to 1.72 Å [VO₄ tetrahedron, angles 101 to 116°]. O1 has 1 V at 1.71 Å and 3 La (1 at 2.56, 1 at 2.67 and 1 at 2.90 Å). O2 has 1 V at 1.72 Å and 2 La at 2.50 and 2.52 Å. O3 has 1 V at 1.69 Å and 2 La at 2.51 and 2.66 Å. O4 has 1 V at 1.70 Å and 2 La at 2.49 and 2.52 Å. The shortest La–V distance is 3.32 Å.", "Formation energy: −3.318 eV per atom, from double hcp La (space group P6_3/mmc), bcc V (space group Im-3m, ferromagnetic in SCAN, unlike the real metal) and O₂ molecules.", "Magnetism: no moments survive from a start with parallel spins.", "Band gap (SCAN): 3.96 eV, indirect, from the zone-boundary point k = (0.5, 0, 0) to a point near k = (0.45, 0.35, 0.02). The least direct gap is 4.05 eV, at a point near k = (0.33, 0.11, 0.13). Here k is in the reciprocal axes of the conventional cell."]}, "run_times": {"this_calculation": ["The learned potential PET-OMat, first guess at the structure, which DFT may not use (24 atoms): 13 s on 4 vCPUs (AMD EPYC).", "VASP, SCAN single point (24 atoms, 16 k-points, spin-polarised, light settings): 16 min on 4 vCPUs (AMD EPYC).", "VASP, SCAN single point (24 atoms, 60 k-points): 14 min on 16 vCPUs (Intel Xeon).", "The learned potential PET-OMat, finite-difference Hessian to precondition DFT's relaxation (24 atoms): 11 s on 4 vCPUs (Intel Xeon).", "VASP, SCAN relaxation (24 atoms, 16 k-points, 5 steps): 17 min on 16 vCPUs (Intel Xeon).", "VASP, SCAN single point with band energies (24 atoms, 36 k-points, bands at 135 k-points): 52 min on 16 vCPUs (AMD EPYC).", "Together these used 23 vCPU-hours."]}}